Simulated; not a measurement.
{"formula": "Ge3SeS2", "space_group": "P2_1/m", "property": "point defect", "of": {"defect": "V on Ge's site", "site": ["Ge", "2e", 0.255, 0.25, 0.4931]}, "method": {"name": "r²SCAN+rVV10 supercell at one k-point, searched from several starting structures in PBEsol, corrected for its size, and set against HSE06's band edges", "program": "VASP 6.6.1, with our DFT code for the band edges and the permittivity, and pydefect 0.10.1 for the correction", "known_error": "Twenty-nine levels of Ti to Cu, nearly all in tetrahedral semiconductors, were 0.2 eV from measured ones on average, but both in gaps of over 3.5 eV were 0.8 too high; formation energies were 0.5 eV off for Schottky and Frenkel pairs, nearly all in halides, and a like calculation of neutral oxygen vacancies was 0.8 eV off."}, "notes": ["Charges from +3 to −3 were calculated, in a supercell of 72 atoms whose images lie 11.6 Å apart. There, at one mean-value k-point, away from Γ, VASP relaxed 47 defect structures with PBEsol, and then, with r²SCAN+rVV10, the best at each charge that the defect held. A relaxation stops, often at its first step in the second functional, once it is predicted to gain under 4 meV more in the first or 8 meV in the second, and that gain is counted. One that runs out of steps may have up to 50 meV left. The size correction (after Kumagai and Oba) uses a static permittivity of 18 to 32 by axis. Of three sites it is on the one that is lowest at a charge of +3, by 0.02 and 0.33 eV in PBEsol. Its other charges were started only there, and on another site its levels may differ."], "caution": "Some of these results are doubtful; see the notes after them.", "values": {"host_band_gap_eV": 0.9, "stable_charges": [0, -2], "further_charges_may_be_stable": true, "transition_levels": [{"charges": "0/-2", "above_valence_band_eV": 0.62, "below_conduction_band_eV": 0.27}], "formation_energy_with_fermi_level_at_valence_band_top_eV": {"+2": 1.69, "+1": 1.4, "0": 1.35, "-1": 2.03, "-2": 2.6, "-3": 3.95}, "formation_energy_with_fermi_level_in_mid_gap_eV": 1.35, "growth_for_these_energies": {"favours_the_defect": "most", "chemical_potentials_from_elements_at_0_K_eV": {"V": -2.29, "Ge": 0.0}, "in_equilibrium_with": ["the phases into which the crystal would decompose, in its place", "elemental Ge", "solid GeS₂ from the Materials Project", "solid V₃S₄ from the Materials Project"]}, "unpaired_electrons": {"0": 3, "-2": 3}, "capture_of_a_carrier": {"charge_before": -2, "captures": "hole", "zero_phonon_line_eV": 0.56, "relaxation_energy_eV": 0.11, "mean_phonon_energy_meV": 34, "huang_rhys_factor": null, "classical_barrier_to_nonradiative_capture_eV": 0.44, "emission_peak_if_radiative_eV": 0.45, "emission_width_at_300_K_eV": 0.19}}, "structure": {"cell": {"a": 5.785, "b": 3.664, "c": 12.435, "beta": 98.87}, "sites": [["Ge", "2e", 0.1215, 0.25, 0.1519], ["Ge", "2e", 0.255, 0.25, 0.4931], ["Ge", "2e", 0.3393, 0.25, 0.8312], ["Se", "2e", 0.5227, 0.25, 0.2841], ["S", "2e", 0.7333, 0.25, 0.9491], ["S", "2e", 0.9478, 0.25, 0.6117]], "relaxed_in": "r²SCAN+rVV10", "starting_structure": "a calculated one from the Alexandria database"}, "ground_state": {"method": "r²SCAN+rVV10", "program": "our DFT code", "energy_above_hull_meV_per_atom": 64, "magnetic_order": "none"}, "notes_on_the_results": {"notes": ["Aligned by the mean electrostatic potential, HSE06's valence-band top lies 0.14 eV below r²SCAN+rVV10's, and its conduction-band bottom 0.19 eV above r²SCAN+rVV10's, whose gap is 0.57 eV with the supercell's settings. Unless it is said below, a deep level stays put while those edges move, so its depth changes by that edge's shift.", "The level (0/−2) takes more than one electron at once, but there the charge −1 lies 0.06 eV higher, so near that a negative U isn't shown. No positive state was found to be stable in the gap (though the crossing (+1/0) lies only 0.05 eV inside the valence band).", "At a charge of 0, with three unpaired electrons and 91% of the atoms' spin on one V, it has 3 S at 2.45 to 2.53 Å and 1 Se at 2.65 Å, where Ge had 3 S at 2.44 to 2.48 Å, and lies 0.5 Å off the site. At a charge of −2, with three unpaired electrons and 87% of the atoms' spin on one V, it has 3 S at 2.43 to 2.53 Å, 1 Se at 2.59 Å and 2 Ge at 2.65 Å, where Ge had 3 S at 2.44 to 2.48 Å, and lies 0.7 Å off the site, and 5 Ge atoms have moved 0.7 to 0.9 Å off their sites.", "These energies put the crystal 64 meV per atom above its competing phases of other formulas, so it is taken as level with them, which narrows the chemical potentials' range or fixes them.", "At a charge of −2 the defect can capture a hole from the valence-band top, which frees 0.56 eV. The atoms then move, by 14.3 amu^½ Å in mass-weighted distance, and give 0.11 eV to phonons, so the emission peaks at 0.45 eV. Of that relaxation, 0.03 eV is the correction for the cell's size, mostly for the ions' polarisation beyond it. The motion and its forces are only those within the cell. By the forces that set off that motion, the phonons' mean energy is 34 meV, and so the Huang–Rhys factor is 3.4. That makes the band 0.15 eV wide at half its height in the cold, and 0.19 eV at 300 K. The two states' parabolas cross 0.44 eV up, which is the classical barrier to capture without light. Any error in HSE06's gap passes into these energies. This capture is at the level (−1/−2), 0.56 eV above the valence-band top and 0.33 eV below the conduction-band bottom. That isn't among the levels above, since the state at a charge of −1 misses being stable by 0.06 eV where it comes nearest. In that state, with two unpaired electrons and 82% of the atoms' spin on one V, it has 3 S at 2.43 to 2.53 Å, 1 Se at 2.61 Å and 2 Ge at 2.69 to 2.72 Å, where Ge had 3 S at 2.44 to 2.48 Å, and lies 0.7 Å off the site, and 5 Ge atoms have moved 0.8 Å off their sites. Stiff modes rule the phonons' mean energy, and far softer ones the atoms' motion, so that Huang–Rhys factor can't be trusted. This isn't the light of a transition within V's own d or f shells, which wasn't calculated. In our tests in GaN, this method's emission peaks were 0.15 to 0.9 eV too low.", "Where V has a partly filled d or f shell, its levels are less sure, since r²SCAN misplaces such a shell. At a charge of +3 a state with two unpaired electrons lay lowest in PBEsol, but had some of its charge in a band. So the one that was kept, with no unpaired electrons, may be an excited state, and that charge more stable than it seems. That near the conduction-band bottom, and at so high a charge, (0/−2) may not lie in the gap at all, given the error of the correction for the cell's size.", "With the Fermi level at the valence-band top, the formation energy is 2.51 eV at a charge of +3. By these runs that charge is never stable, and in a larger cell the defect may not keep it.", "No growth is in equilibrium with so unstable a crystal. Its own atoms' chemical potentials are on average 0.06 eV higher than those that are used, and one element's may be many times that, which would shift the formation energies, but not the levels.", "At a charge of +2 and −3, where it isn't stable, the last carriers may be the band's own, which only so small a cell holds near the defect. Only the nearest neighbours are listed, so longer bonds may be left out.", "The remaining notes are on the crystal's structure and ground state.", "At its size, the gap in r²SCAN+rVV10 is typically 20 to 40% too narrow, by our tests, and can be under half the real one."]}, "run_times": {"this_property": ["Our DFT code, r²SCAN single point, 2 runs (12 atoms): 9 s (40 k-points) and 20 s (144 k-points) on 4 vCPUs (AMD EPYC).", "Our DFT code, r²SCAN single point with band energies (12 atoms, 100 k-points, bands at 148 k-points): 15 s on 16 vCPUs (AMD EPYC).", "Our DFT code, r²SCAN single point with band energies, 2 runs (12 atoms, 100 k-points): 17 s (bands at 22 k-points) and 17 s (bands at 30 k-points) on 4 vCPUs (AMD EPYC).", "Our DFT code, HSE06 single point with band energies (12 atoms, 70 k-points, bands at 6 k-points): 3.4 min on 16 vCPUs (AMD EPYC).", "Our DFT code, r²SCAN single point with band energies (12 atoms, 70 k-points, bands at 4 k-points): 19 s on 4 vCPUs (AMD EPYC).", "Our DFT code, r²SCAN DFPT Γ-point phonons, permittivity and Born charges with their ground state (12 atoms, 100 k-points, further k-points of its own for the field's response): 1.7 min on 16 vCPUs (AMD EPYC).", "pydefect, finite-size charge corrections, 53 runs: 2 to 3 s each on 4 vCPUs, summing to 1.9 min.", "Its runs, timed or not, include those on the perfect crystal, and any on an element, but not those behind its hull of competing phases."]}}